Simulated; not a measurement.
{"formula": "Fe6Si5", "space_group": "C2/m", "property": "magnetic ground state among collinear orders", "method": {"name": "r²SCAN", "program": "dft", "known_error": "On metals of V to Ni other than oxides and halides in our tests, it told rightly whether a magnet has a net moment or is an antiferromagnet in 82 of 96, made strong magnets' net moments 14% too large on average, and gave moments to 13 of 22 that have no magnetic order. Its competing phases and elements may have used any of our builds. Put on one zero, their energies agreed within 0.13 meV per atom in nine of ten, but about one magnetic run in fifty ended in another state."}, "notes": ["The moments are spins alone, and a site's is that within a sphere whose radius is about 0.4 of its atom's shortest bond.", "A label such as Fe1 counts that element's sites, in the structure's order.", "Moments that are too large can reverse the polarisation's sign, as they do in iron.", "r²SCAN puts the magnetic metals Cr, Fe and Co too low in energy beside many of their compounds, so one that has been made can seem unstable, most of all where that element is among its competing phases.", "In our tests r²SCAN made most magnetic metals' net moments too large, a few by over half. A weak moment can be several times too large, and even a large one may not be real."], "caution": "Some of these results are doubtful; see the notes after them.", "values": {"magnetic_order": "ferromagnetic", "kind_of_order_is_decided_in_this_method": true, "net_moment_μB_per_formula_unit": 10.77, "magnetisation_T": 0.98, "site_moments_μB": {"Fe1": 1.83, "Fe2": 1.82, "Fe3": 1.47, "Fe4": 2.08, "Fe5": 2.26, "Si1": -0.09, "Si2": -0.09, "Si3": -0.09, "Si4": -0.1}, "spin_polarisation_at_fermi_level_percent": -27, "list_of_orders": [{"order": "parallel spins", "energy_meV_per_magnetic_atom": 0}, {"order": "spins opposed in none of the Fe4–Fe4 pairs at 2.28 Å, none of the Fe4–Fe5 pairs at 2.55 Å, all of the Fe2–Fe5 pairs at 2.58 Å and all of the Fe1–Fe3 pairs at 2.73 Å", "energy_meV_per_magnetic_atom": 21}, {"order": "spins opposed in none of the Fe4–Fe4 pairs at 2.28 Å, all of the Fe4–Fe5 pairs at 2.55 Å, none of the Fe2–Fe5 pairs at 2.58 Å and none of the Fe1–Fe3 pairs at 2.73 Å", "energy_meV_per_magnetic_atom": 34}, {"order": "spins opposed in all of the Fe4–Fe4 pairs at 2.28 Å, none of the Fe4–Fe5 pairs at 2.55 Å, none of the Fe2–Fe5 pairs at 2.58 Å and none of the Fe1–Fe3 pairs at 2.73 Å", "energy_meV_per_magnetic_atom": 65}]}, "structure": {"cell": {"a": 9.455, "b": 7.615, "c": 7.555, "beta": 109.43}, "sites": [["Fe", "4e", 0.25, 0.25, 0], ["Fe", "4g", 0, 0.2492, 0], ["Fe", "4i", 0.0728, 0, 0.774], ["Fe", "4i", 0.3761, 0, 0.4857], ["Fe", "8j", 0.2078, 0.2552, 0.3239], ["Si", "4i", 0.1325, 0, 0.4986], ["Si", "4i", 0.1593, 0, 0.1235], ["Si", "4i", 0.3517, 0, 0.9019], ["Si", "8j", 0.0509, 0.3053, 0.7136]], "relaxed_in": "r²SCAN", "starting_structure": "a guess, made by putting other elements into another crystal's structure, and relaxing or resizing it with learned potentials"}, "ground_state": {"method": "r²SCAN", "program": "dft", "energy_above_hull_meV_per_atom": 77}, "notes_on_the_results": {"notes": ["By their coarse meshes of k-points, the list's energies can be several meV off.", "The polarisation is averaged over about 0.1 eV, and is negative since it favours the minority spin.", "This is the lowest state found from 38 collinear starts. The list's distances and energies, per Fe, are from rougher runs with fewer k-points, on the structure relaxed from parallel spins. With the two compared states relaxed and with the full k-points, the best other state lies 6.4 meV per Fe higher. The list leaves out further states, from +47 up.", "The best other state, which lay at +21 meV per Fe in the rougher runs, has relaxed into a structure that differs from the ground state's by a strain of up to 1.4% and shifts of up to 0.16 Å. A start with parallel spins that is relaxed from there reaches no clearly lower form."]}}